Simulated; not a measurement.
{"formula": "C36H36N2Si2", "space_group": "P-1", "property": "Bader charges", "method": {"name": "r²SCAN+rVV10, with Bader's analysis of an all-electron density by linearised augmented plane waves (LAPW), on the structure that was relaxed by PAW", "program": "dft", "known_error": "We give no figure for the error by LAPW, which is used since the crystal has a C–C bond under 1.3 Å. How the electrons of a short C–C bond, triple or double, are divided between its two carbons is sensitive to the method and the basis, so those carbons' own charges are less sure than an element's mean."}, "notes": ["Sites are numbered by element in the order of the structure's list, and are given only where an element's atoms differ by 0.05 e or more.", "A Bader charge is not an oxidation state: in a salt it's usually smaller, and in an alloy it also counts how the atoms share the space.", "Our own script averages the atoms' charges, and gives any maximum of the density on a bond between two like atoms of a non-metal or metalloid to those atoms."], "caution": "The crystal's structure or ground state is in some doubt; see the notes after the results.", "values": {"mean_charges_e": {"N": -1.26, "H": 0.04, "Si": 2.98, "C": -0.14}, "charges_of_unlike_sites_e": {"H1": 0.01, "H2": 0.04, "H3": 0.01, "H4": 0.03, "H5": 0.01, "H6": 0.0, "H7": 0.42, "H8": 0.04, "H9": 0.04, "H10": -0.01, "H11": 0.05, "H12": 0.04, "H13": 0.05, "H14": 0.01, "H15": 0.01, "H16": 0.0, "H17": 0.02, "H18": 0.02, "C1": 0.0, "C2": 0.44, "C3": 0.4, "C4": -0.04, "C5": -0.02, "C6": 0.07, "C7": 0.0, "C8": -0.01, "C9": -0.74, "C10": 0.0, "C11": -0.59, "C12": -0.75, "C13": -0.44, "C14": -0.02, "C15": -0.02, "C16": -0.75, "C17": -0.03, "C18": -0.03}, "mean_basin_volumes_Å3": {"N": 13.3, "H": 6.9, "Si": 4.3, "C": 12.1}}, "structure": {"cell": {"a": 5.808, "b": 7.767, "c": 17.565, "alpha": 99.81, "beta": 95, "gamma": 105.02}, "sites": [["N", "2i", 0.1348, 0.1195, 0.3629], ["H", "2i", 0.0626, 1.0052, 0.909], ["H", "2i", 0.0942, 0.4174, 0.1636], ["H", "2i", 0.1537, 0.1974, 0.9861], ["H", "2i", 0.1937, 0.7181, 0.5907], ["H", "2i", 0.1211, 0.602, 0.0659], ["H", "2i", 0.2202, 0.7182, -0.0082], ["H", "2i", 0.2905, 0.0986, 0.3474], ["H", "2i", 0.2654, 0.223, 0.2342], ["H", "2i", 0.2014, 0.6111, 0.4287], ["H", "2i", 0.2832, 0.0158, 0.9868], ["H", "2i", 0.2884, 0.0748, 0.6917], ["H", "2i", 0.3091, 0.7252, 0.3092], ["H", "2i", 0.3663, 0.5208, 0.6614], ["H", "2i", 0.2932, 0.9142, 0.1976], ["H", "2i", 0.3127, 0.525, 0.0036], ["H", "2i", 0.3803, 0.0597, 0.1317], ["H", "2i", 0.4105, 0.9353, 0.7883], ["H", "2i", 0.4996, 0.6982, 0.547], ["Si", "2i", 0.4595, 0.2041, 0.8952], ["C", "2i", 0.0278, 0.386, 0.2168], ["C", "2i", 0.0413, 0.2334, 0.3255], ["C", "2i", 0.0639, 0.0627, 0.4315], ["C", "2i", 0.1358, 0.6907, 0.6454], ["C", "2i", 0.1243, 0.2765, 0.2564], ["C", "2i", 0.1542, 0.5412, 0.7554], ["C", "2i", 0.1663, 0.0549, 0.5698], ["C", "2i", 0.2312, 0.58, 0.6849], ["C", "2i", 0.2171, 0.0961, 0.9492], ["C", "2i", 0.2297, 0.1193, 0.5003], ["C", "2i", 0.2549, 0.4327, 0.7978], ["C", "2i", 0.275, 0.6459, 0.0353], ["C", "2i", 0.3401, 0.3404, 0.8356], ["C", "2i", 0.3385, 0.1159, 0.6383], ["C", "2i", 0.3766, 0.7052, 0.4301], ["C", "2i", 0.4429, 0.9751, 0.1681], ["C", "2i", 0.4377, 0.7711, 0.3621], ["C", "2i", 0.4593, 0.2441, 0.5038]], "relaxed_in": "r²SCAN+rVV10", "starting_structure": "a measured one from the Crystallography Open Database"}, "ground_state": {"method": "r²SCAN+rVV10", "program": "dft", "energy_above_hull_meV_per_atom": 209, "magnetic_order": "none"}, "notes_on_the_results": {"notes": ["The basins leave out 4% of the cell, where the density is under 0.001 electrons per bohr³.", "The remaining notes are on the crystal's structure and ground state.", "Its volume ends 7% smaller and its cell's c ends 7% shorter than in the measured structure from which it began. The calculation leaves out thermal and zero-point expansion.", "In our tests on crystals of molecules, so narrow a gap in r²SCAN+rVV10 was typically 25 to 40% narrower than HSE06's, which may itself be too narrow."]}, "run_times": {"this_property": ["r²SCAN+rVV10 all-electron LAPW single point with Bader charges (76 atoms, 60 k-points): 11 min on 16 vCPUs (Intel Xeon)."]}}